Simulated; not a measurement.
{"what": "The passage of one Cl atom through graphene with a single C vacancy.", "series": ["Non-metal atoms through graphene with a single C vacancy (the atom changes)", "Cl atoms through openings in graphene (the opening changes)"], "method": "Plane-wave PAW DFT in VASP 6.6.1, with Gaussian smearing of 0.05 eV, and a correction of the energy for the cell's dipole. Structures, and every value that names no other method, are from r²SCAN+rVV10 on a shifted 2×2 k-mesh, at its own lattice constant. Structures, paths and vibrations are on quicker settings (450 eV, coarser grids and softer datasets), and the values under energies are single points at 500 eV. At each minimum and top the next lower total moment was tried too. So was the next higher, if the free guest and the empty sheet have that much, if moments were opposed, or if the gap for turning a spin was under 1.2 eV. Where a low-lying state had two or more unpaired electrons on separate atoms, one start with those opposed was tried as well. The values of HSE06+D3(BJ), rev-vdW-DF2, RPBE+D3(0) are single points at those structures, from r²SCAN+rVV10's lowest spin state and any of another total within 0.4 eV, and not their own minima or saddles. D3 is added by the library dftd3, with no three-body term. Each value under energies includes the change that r²SCAN+rVV10 gave on a shifted 4×4 k-mesh. The periodic cell is neutral, with one guest, and the sheet free-standing, with no substrate or field. Spin is collinear, with no spin–orbit coupling. Energies are static, with no zero-point or thermal terms, except where they say so.", "search": "The learned potential PET-MAD-S 1.6 proposed the structures: it dropped the atom on up to ten spots of each face (or of one, where they're alike) and put it at 16 random places in the sheet, all within 2.3 Å of the defect's middle, and relaxed 12 ways through, of which 1 had its minima relaxed in DFT. The minima and tops given here were then relaxed in r²SCAN+rVV10, with every atom free and the cell fixed, by our own optimiser. A hop's images were roughly relaxed across it, each with a spring to its proposed place, and its saddle was then converged with no spring. A saddle's order was tested only in the guest's own vibrations. The atom was also dropped into the widest channel in r²SCAN+rVV10 itself, and straight over the potential's best landing if that lay within the sheet and no other drop had reached it. The path is the lowest over all those hops, which may be joined through copies by symmetry. Hops that looked far lower than the highest weren't climbed. No path was tried on which the atom stays behind in place of one of the sheet's, or carries one away, so a lower route may exist.", "lab_check": "This kind missed its only measured barrier: r²SCAN+rVV10 gives 4.2 eV for H through flat graphene, four times the 1.0 eV that one lab infers for it (Sun et al., arXiv:1912.09220), perhaps of another process. H's binding to graphene is within 3% of a value inferred from its lifetime on graphite, and Si's bond in graphene's vacancy within 4% of its imaged length. Six of seven observed sites or moments are right. The exception is H on h-BN, which is seen on B in a thin film, and here rests unbonded. Nothing is checked for the chalcogenides, or for a barrier at a defect.", "known_errors": "The search can miss a lower path or minimum. Two random cases that were searched again, harder and from another seed, gave the same within 1 meV, which is too few to say how often. The cell's size is still untested for atoms. The other functionals are at the main one's lattice constant, so part of their spread is strain. In graphene and h-BN, RPBE gains about 0.8 eV for each Å by which the sheet's bonds lengthen in all, which can be most of a low barrier, and rev-vdW-DF2 a third of that. ", "definitions": "A minimum counts if the guest has pulled none of the sheet's atoms from its place and lies within 3.1 Å of the defect's axis, or else only where no other was found. A landing is the lowest such one that an atom dropped from that side relaxed into, which can lie within the sheet, or any lower one on the paths at over 0.5 Å from the middle on that side, if the way from there has the same top. A barrier is the path's top over that landing, so it leaves out the energy to get away again afterwards. The binding energy is the free atom's and the empty sheet's, less that of the deepest minimum that counts, which needn't lie on the path. A height is over the sheet's middle plane, as that lies about the atom. ", "empty_sheet": {"cell": "C71", "lattice_constant_A": 2.456, "faces_are_alike": true, "widest_straight_channel_radius_to_the_nuclei_A": 1.4, "buckling_A": 0.0, "cell_moment_muB": {"r²SCAN+rVV10": 2.0, "HSE06+D3(BJ)": 2.0, "rev-vdW-DF2": 1.85, "RPBE+D3(0)": 1.96}, "about": "It was relaxed from the lowest form that an earlier search, in our DFT code, had found from starts near the plain cut. One whose atoms have hopped to other sites could be lower.", "largest_move_as_the_opening_relaxed_A": 0.2}, "free_atom_moment_muB": {"r²SCAN+rVV10": 1.0, "HSE06+D3(BJ)": 1.0, "rev-vdW-DF2": 1.0, "RPBE+D3(0)": 1.0}, "outcome": "In r²SCAN+rVV10 the top lies 1.1 eV over the free atom, so a landed atom leaves the sheet more easily than it passes, unless leaving has as high a barrier, which wasn't calculated.", "energies": {"barrier_from_above_eV": {"r²SCAN+rVV10": 4.04, "HSE06+D3(BJ)": 3.92, "rev-vdW-DF2": 4.25, "RPBE+D3(0)": 4.61}, "binding_energy_eV": {"r²SCAN+rVV10": 2.92, "HSE06+D3(BJ)": 2.96, "rev-vdW-DF2": 3.29, "RPBE+D3(0)": 3.17}, "top_over_the_free_atom_eV": {"r²SCAN+rVV10": 1.12, "HSE06+D3(BJ)": 0.96, "rev-vdW-DF2": 0.96, "RPBE+D3(0)": 1.44}, "deepest_minimum_over_half_a_molecule_of_Cl₂_eV": {"r²SCAN+rVV10": -1.63, "HSE06+D3(BJ)": -1.64, "rev-vdW-DF2": -1.88, "RPBE+D3(0)": -1.87}, "top_over_half_a_molecule_of_Cl₂_eV": {"r²SCAN+rVV10": 2.41, "HSE06+D3(BJ)": 2.28, "rev-vdW-DF2": 2.37, "RPBE+D3(0)": 2.74}, "deepest_minimum_over_an_adatom_on_the_perfect_sheet_eV": {"r²SCAN+rVV10": -2.04, "HSE06+D3(BJ)": -2.28, "rev-vdW-DF2": -2.23, "RPBE+D3(0)": -2.18}, "top_over_an_adatom_on_the_perfect_sheet_eV": {"r²SCAN+rVV10": 2.01, "HSE06+D3(BJ)": 1.64, "rev-vdW-DF2": 2.02, "RPBE+D3(0)": 2.43}}, "agreement": {"barrier_from_above": "The 4 functionals span 0.69 eV (17% of r²SCAN+rVV10's value), and agree on the sign.", "binding_energy": "The 4 functionals span 0.37 eV (13% of r²SCAN+rVV10's value), and agree on the sign.", "top_over_the_free_atom": "The 4 functionals span 0.48 eV (43% of r²SCAN+rVV10's value), and agree on the sign."}, "the_guest's_vibrations_per_cm": {"about": "Harmonic, and negative where imaginary. The sheet is held still, so the top's lowest, which is taken as the one along the path, can be real. Those under about 100, or 200 for H, are within the noise.", "at_the_landing_from_above": [152, 180, 407], "at_the_top": [-230, 490, 547]}, "what_zero_point_energy_would_add_to_the_barrier_eV": 0.02, "rates": {"about": "Passages a second of an atom at the upper landing, by harmonic transition-state theory with no tunnelling: the prefactor times exp(−barrier/kT). The prefactor has only the guest's own vibrations and zero-point energy, with the sheet held still and soft or imaginary modes taken as at least 50 cm⁻¹, so it's rough, by a factor of ten or more. It leaves out getting away on the far side, and the atom's leaving, pairing or etching the sheet by easier ways.", "at_25_C": {"log10_of_the_prefactor_per_s": 12.0, "log10_of_the_rate_per_s": {"r²SCAN+rVV10": -56.3, "HSE06+D3(BJ)": -54.3, "rev-vdW-DF2": -59.9, "RPBE+D3(0)": -66.0}, "spread_in_decades": 11.7}, "at_400_C": {"log10_of_the_prefactor_per_s": 12.1, "log10_of_the_rate_per_s": {"r²SCAN+rVV10": -18.2, "HSE06+D3(BJ)": -17.3, "rev-vdW-DF2": -19.8, "RPBE+D3(0)": -22.4}, "spread_in_decades": 5.2}}, "landing_from_above": {"height_A": 2.05, "nearest_neighbours_A": {"C": [1.72]}, "moment_in_the_guest's_paw_sphere_muB": 0.0, "guest_bader_charge_e": -0.18, "largest_move_of_a_sheet_atom_A": 1.05, "cell_moment_muB": {"r²SCAN+rVV10": 1.0, "HSE06+D3(BJ)": 1.0, "rev-vdW-DF2": 0.0, "RPBE+D3(0)": 0.02}}, "top_of_the_path": {"height_A": -0.17, "nearest_neighbours_A": {"C": [1.68, 1.68]}, "moment_in_the_guest's_paw_sphere_muB": 0.04, "guest_bader_charge_e": -0.06, "largest_move_of_a_sheet_atom_A": 1.33, "cell_moment_muB": {"r²SCAN+rVV10": 1.0, "HSE06+D3(BJ)": 1.0, "rev-vdW-DF2": 1.0, "RPBE+D3(0)": 1.0}, "energy_of_deforming_the_sheet_alone_eV": 2.55}, "path": {"about": "From above to below, in r²SCAN+rVV10 on the quicker settings and the coarser mesh. Energies count from the landing from above, and the images' include the smearing's entropy. Images are only roughly relaxed, on springs, and can lie a few per cent over a saddle. Of two humps in a hop that mirror each other only one was climbed.", "steps": [{"minimum_eV": 0.0, "height_A": 2.05, "nearest_neighbours_A": {"C": [1.72]}}, {"hop": "not climbed, as it looked far lower than the highest"}, {"minimum_eV": 1.12, "height_A": 1.31, "nearest_neighbours_A": {"C": [1.77, 1.77]}}, {"hop": "climbed", "top_eV": 4.04, "images_height_A": [1.31, 0.9, 0.5, -0.17, -0.45, -0.89, -1.31], "images_eV": [1.12, 1.73, 2.82, 4.04, 2.91, 1.76, 1.12], "images_cell_moment_muB": [1.0, 1.0, 0.0, 1.0, 0.0, 1.0, 1.0]}, {"minimum_eV": 1.12, "height_A": -1.31, "nearest_neighbours_A": {"C": [1.77, 1.77]}}, {"hop": "not climbed, as it looked far lower than the highest"}, {"minimum_eV": 0.0, "height_A": -2.05, "nearest_neighbours_A": {"C": [1.72]}}], "crosses_this_far_from_the_axis_A": 0.0}, "structures": {"about": "Cartesian positions in Å, from r²SCAN+rVV10, of the guest and then of 24 of the sheet's atoms about its way.", "cell": [[14.737, 0.0, 0.0], [-7.368, 12.762, 0.0], [0.0, 0.0, 14.0]], "empty": ["C 1.19 -0.51 0.00", "C -1.14 1.99 0.00", "C 0.15 1.28 0.00", "C -1.18 3.46 0.00", "C 1.15 -1.98 0.00", "C 2.40 -2.75 0.00", "C 2.46 0.05 0.00", "C 3.68 -0.68 0.00", "C 1.28 2.10 0.00", "C 2.53 1.46 0.00", "C 0.02 4.22 0.00", "C 1.25 3.53 0.00", "C 3.66 -2.09 0.00", "C 3.73 2.15 0.00", "C -3.73 -0.74 0.00", "C -3.72 -2.15 0.00", "C -2.50 -2.86 0.00", "C -2.50 -0.04 0.00", "C -1.37 -0.79 0.00", "C -3.65 2.10 0.00", "C -2.43 1.38 0.00", "C 0.00 -4.21 0.00", "C -1.28 -2.15 0.00", "C -0.02 -2.80 0.00"], "landing_from_above": ["Cl 0.00 0.61 2.32", "C 1.02 -0.77 -0.03", "C -1.22 2.21 0.49", "C 0.00 1.67 0.96", "C -1.22 3.59 0.19", "C 1.18 -2.16 -0.14", "C 2.43 -2.85 -0.14", "C 2.26 0.00 0.10", "C 3.57 -0.70 0.01", "C 1.22 2.21 0.49", "C 2.38 1.42 0.28", "C 0.00 4.31 0.14", "C 1.22 3.59 0.19", "C 3.64 -2.12 -0.08", "C 3.63 2.11 0.14", "C -3.57 -0.70 0.01", "C -3.64 -2.12 -0.08", "C -2.43 -2.85 -0.14", "C -2.26 0.00 0.10", "C -1.02 -0.77 -0.03", "C -3.63 2.11 0.14", "C -2.38 1.42 0.28", "C 0.00 -4.31 -0.20", "C -1.18 -2.16 -0.14", "C 0.00 -2.92 -0.19"], "top_of_the_path": ["Cl 0.02 0.02 -0.45", "C 1.43 -0.79 -0.02", "C -1.24 2.16 -0.18", "C 0.03 1.64 0.00", "C -1.23 3.57 -0.02", "C 1.25 -2.15 -0.20", "C 2.48 -2.85 -0.03", "C 2.54 0.01 0.13", "C 3.74 -0.71 0.19", "C 1.28 2.20 0.14", "C 2.50 1.44 0.18", "C 0.00 4.27 0.14", "C 1.25 3.60 0.21", "C 3.70 -2.13 0.12", "C 3.71 2.14 0.25", "C -3.75 -0.73 -0.36", "C -3.73 -2.15 -0.26", "C -2.51 -2.89 -0.36", "C -2.57 -0.05 -0.73", "C -1.64 -0.95 -1.29", "C -3.67 2.11 -0.23", "C -2.46 1.39 -0.43", "C -0.01 -4.24 -0.23", "C -1.33 -2.20 -0.73", "C -0.03 -2.83 -0.44"]}, "run_times": ["r²SCAN+rVV10 relaxations of the perfect sheet's unit in VASP, at eight lattice constants (2 atoms): 292 s on 8 vCPUs (AMD EPYC).", "r²SCAN+rVV10 relaxation in VASP, with any trials of other spin states, 5 runs (71 to 72 atoms): 1,291 to 11,404 s each on 16 vCPUs (AMD EPYC, Intel Xeon).", "a search for resting places and paths, by the learned potential PET-MAD-S 1.6 (72 atoms): 571 s on 8 vCPUs (AMD EPYC).", "r²SCAN+rVV10 relaxation of one image across its path, in VASP, 5 runs (72 atoms): 1,558 to 3,565 s each on 16 vCPUs (AMD EPYC, Intel Xeon).", "r²SCAN+rVV10 search for a saddle in VASP, with the guest's vibrations and any trials of other spin states there (72 atoms): 8,598 s on 16 vCPUs (Intel Xeon).", "single points in VASP, with any trials of other spin states, by r²SCAN+rVV10, rev-vdW-DF2, RPBE+D3(0), 3 runs (71 to 72 atoms): 5,352 to 10,283 s each on 16 vCPUs (AMD EPYC, Intel Xeon).", "single points in VASP, with any trials of other spin states, by r²SCAN+rVV10, HSE06+D3(BJ), 3 runs (71 to 72 atoms): 2,515 to 5,513 s each on 32 vCPUs (AMD EPYC, Intel Xeon).", "single points in VASP, with any trials of other spin states, by r²SCAN+rVV10 (71 atoms): 10,158 s on 16 vCPUs (AMD EPYC).", "the guest's vibrations by finite differences, in r²SCAN+rVV10, in VASP (72 atoms): 1,459 s on 16 vCPUs (Intel Xeon).", "single points in VASP, with any trials of other spin states, by r²SCAN+rVV10, rev-vdW-DF2, RPBE+D3(0), 2 runs (1 to 2 atoms): 192 to 544 s each on 8 vCPUs (AMD EPYC).", "single points in VASP, with any trials of other spin states, by r²SCAN+rVV10, HSE06+D3(BJ), 2 runs (1 to 2 atoms): 138 to 360 s each on 8 vCPUs (AMD EPYC, Intel Xeon).", "single points in VASP, with any trials of other spin states, by r²SCAN+rVV10 (1 atoms): 139 s on 8 vCPUs (AMD EPYC).", "r²SCAN+rVV10 relaxation in VASP, with any trials of other spin states (2 atoms): 203 s on 8 vCPUs (Intel Xeon)."]}